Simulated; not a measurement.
{"formula": "La2Ti2SiO9", "space_group": "C2/m", "property": "point defect", "of": {"defect": "O vacancy", "site": ["O", "8j", 0.1605, 0.2604, 0.4819]}, "method": {"name": "HSE06 supercell at one k-point, with the atoms held where r²SCAN left them after a search in PBEsol, and corrected for its size", "program": "VASP 6.6.1, with our DFT code for the band gap and the permittivities, and pydefect 0.10.1 for the correction", "known_error": "Seven anion vacancies' levels were 0.5 eV from measured ones on average."}, "notes": ["In such a compound of Ti, HSE06's gap may be too wide as well as too narrow, and the levels' depths err with it.", "The remaining notes are on the crystal's structure and ground state.", "In a wide-gap oxide of Ti, V, Nb, Ta, Mo or W, the gap in r²SCAN is typically 0 to 15% below the measured edge of absorption, by our tests."], "caution": "Some of these results are doubtful; see the notes after them.", "structure": {"cell": {"a": 17.025, "b": 5.744, "c": 7.66, "beta": 111.09}, "sites": [["La", "4i", 0.1057, 0, 0.6947], ["La", "4i", 0.2114, 0, 0.3042], ["Ti", "4g", 0, 0.2412, 0], ["Ti", "4i", 0.4187, 0, 0.5523], ["Si", "4i", 0.3382, 0, 0.0208], ["O", "4h", 0, 0.2783, 0.5], ["O", "4i", 0.0242, 0, 0.1779], ["O", "4i", 0.2451, 0, 0.8695], ["O", "4i", 0.3463, 0, 0.2368], ["O", "4i", 0.4726, 0, 0.814], ["O", "8j", 0.1169, 0.2576, 0.0126], ["O", "8j", 0.1605, 0.2604, 0.4819]], "relaxed_in": "r²SCAN", "starting_structure": "a measured one from the Crystallography Open Database"}, "values": {"host_band_gap_eV": 4.25, "stable_charges": null, "transition_levels": [{"charges": "+2/+1", "above_valence_band_eV": null, "below_conduction_band_eV": null}, {"charges": "+1/0", "above_valence_band_eV": null, "below_conduction_band_eV": null}]}, "ground_state": {"method": "r²SCAN", "program": "our DFT code", "energy_above_hull_meV_per_atom": 0, "magnetic_order": "none"}, "notes_on_the_results": {"notes": ["Charges from +2 to 0 were calculated, in a supercell of 84 atoms whose images lie 9.6 Å apart. There, at one mean-value k-point, away from Γ, VASP relaxed six defect structures with PBEsol, and then, with r²SCAN, the best at each charge that the defect held. A relaxation stops, often at its first step in the second functional, once it is predicted to gain under 4 meV more in the first or 8 meV in the second, and that gain is counted. One that runs out of steps may have up to 50 meV left. The size correction (after Kumagai and Oba) uses a static permittivity of 26 to 40 by axis. Of three sites it is on the one that is lowest at a charge of +2, by 0.60 and 1.29 eV in PBEsol. Its other charges were started only there, and on another site its levels may differ. Of the seven sites that O has, only three were calculated.", "VASP then ran HSE06 on two of the defect's structures and on the perfect cell, with the atoms held. Those are the states that were stable in r²SCAN or might become so, and the hybrid hasn't tested any other charge. The valence-band top is the perfect cell's highest level, moved by r²SCAN's step from its k-point to the true top, and the gap of 4.3 eV is HSE06's by our DFT code.", "The study in r²SCAN has these doubts. An electron traps itself beside it by 0.77 eV, and in the perfect crystal by 0.62 eV, so the defect hardly binds it, and the energy and levels at a charge of +1 aren't counted. The hybrid ran only on its structures, so a level beside a charge of +1 isn't settled here either.", "As the Fermi level rises through the gap, the defect's charge seems to go from +2 to +1, then 0. (+2/+1) isn't settled, and came out 3.68 eV above the valence-band top and 0.57 eV below the conduction-band bottom. (+1/0) isn't settled: at a charge of 0, a further electron may well be held like the one before it, but this method can't show by how much. It isn't known whether the defect can turn negative.", "Counting from the valence-band top, the study from r²SCAN's energies, in the same gap, has (+2/+1) at 3.49 eV; (+1/0) not settled. That study's energy at a charge of +1 isn't plain r²SCAN's, whose self-interaction tends to spread a carrier. The trapped electron's energy is taken from its orbital, as calculated in the same structure without that carrier. Not all of that study's levels are settled.", "At a charge of +2, its nearest Ti (at first 1.88 Å away) moves about 0.3 Å outwards. At a charge of +1, with one unpaired electron and 86% of the atoms' spin on two Ti, its nearest Ti (at first 1.88 Å away) moves about 0.3 Å outwards.", "With self-interaction taken out, the study in r²SCAN traps an electron 0.76 eV from the conduction-band bottom, at a charge of +1. Methods can differ by half an eV or more on such a carrier, even on one structure."]}, "run_times": {"this_property": ["Our DFT code, r²SCAN single point (28 atoms, 36 k-points): 7 s on 16 vCPUs (AMD EPYC).", "Our DFT code, HSE06 single point with band energies (28 atoms, 16 k-points, bands at 2 k-points): 2.2 min on 16 vCPUs (AMD EPYC).", "Our DFT code, r²SCAN single point with band energies (28 atoms, 60 k-points, bands at 4 k-points): 20 s on 4 vCPUs (AMD EPYC 9R45).", "Our DFT code, r²SCAN DFPT Γ-point phonons, permittivity and Born charges with their ground state (28 atoms, 36 k-points, further k-points of its own for the field's response): 93 s on 16 vCPUs (AMD EPYC).", "pydefect, finite-size charge corrections, 11 runs: 2 to 4 s each on 4 vCPUs, summing to 31 s.", "Its runs, timed or not, include those on the perfect crystal, and the semilocal search for the defect's structures."]}}